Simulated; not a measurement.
{"formula": "Ni12AlAs3", "space_group": "P4/mmm", "property": "optical response and colour of a metal", "method": {"name": "r²SCAN", "program": "dft", "known_error": "In our tests on 21 metals, its reflectance near 633 nm missed the measured one by 4 percentage points in the median, but by 19 to 28 in copper, TiN and AuAl₂, and in an earlier test by 38 in VN."}, "notes": ["The spectrum is that of independent particles, without local fields or spin–orbit coupling. The free electrons' damping isn't calculated, but taken as 0.1 eV. The transitions between bands are smeared by 0.1 eV, and their lifetimes, which would smooth peaks and dips, are left out.", "A reflectance is a flat surface's at normal incidence, and the colour is that of its mirror reflection in daylight. They and ε are means over polarisations. The film is free-standing and has that mean ε, and the sunlight is AM1.5G. The sphere is far smaller than the wavelength, and a value for a range is a mean over photon energy.", "The lowest plasmon is taken as the first energy at which ε₁ rises through zero with an ε₂ under 2, or under 5 if that zero is sharp. The strongest peak of energy loss can lie far higher. Over 8 eV ε₁ often grazes zero, so the plasmon can be many eV wide, and another zero could have counted. Its energy hasn't been tested against measurement."], "values": {"unscreened_plasma_energy_of_free_electrons_eV": 2.65, "least_unscreened_plasma_energy_over_polarisations_eV": 2.0, "polarisation_of_plasmon_and_onset": "across c", "lowest_plasmon_eV": 18.77, "interband_onset_eV": null, "reflectance_percent": {"450 nm": 55, "550 nm": 66, "633 nm": 70, "650 nm": 71}, "permittivity_at_633_nm": {"ε1": -15, "ε2": 27}, "interband_ε2": {"0.5 eV": 37, "0.75 eV": 37, "1 eV": 35, "1.25 eV": 59, "1.5 eV": 61, "2 eV": 25, "3 eV": 9.4, "5 eV": 9.0}, "plasmonic_quality_−ε1/ε2_at_633_nm": 0.57, "colour_CIELAB": {"L*": 85, "a*": -1, "b*": 10, "C*": 10}, "sunlight_absorbed_by_an_opaque_piece_percent": 36, "daylight_through_a_10_nm_film_percent": 21, "width_of_hyperbolic_range_eV": 0.0, "absorption_of_a_small_sphere_in_water_um2_per_um3": {"400 to 700 nm": 18, "700 to 1350 nm": 2.3}, "mean_interband_ε2_from_800_to_2500_nm": 47}, "structure": {"cell": {"a": 3.541, "c": 14.188}, "sites": [["Ni", "1a", 0, 0, 0], ["Ni", "1b", 0, 0, 0.5], ["Ni", "2g", 0, 0, 0.2519], ["Ni", "4i", 0, 0.5, 0.1253], ["Ni", "4i", 0, 0.5, 0.3751], ["Al", "1c", 0.5, 0.5, 0], ["As", "1d", 0.5, 0.5, 0.5], ["As", "2h", 0.5, 0.5, 0.2456]], "relaxed_in": "r²SCAN", "starting_structure": "a calculated one from the Alexandria database"}, "ground_state": {"method": "r²SCAN", "program": "dft", "energy_above_hull_meV_per_atom": 51, "magnetic_order": "none"}, "notes_on_the_results": {"notes": ["The free electrons' plasma energy is 2.65 eV (2.9 across c and 2.0 along c). The plasmon is given for light polarised across c, where the crystal conducts best. That polarisation's ε₁ first rises through zero at 0.45 eV, but with an ε₂ of 45 that is too damped to count as a plasmon. The lowest zero that is sharp, or has little loss, is the plasmon at 18.77 eV.", "Up to 8 eV, the mean ε₂ of the transitions between bands has local peaks of 67 at 1.4 eV and 11 at 4.3 eV. For light polarised across c, the ε₂ of the transitions between bands is already over 1 at 0.3 eV, the lowest energy that is looked at, so no onset is given. A clear window, in which it stays under 1 just above the plasmon, is looked for only where the plasmon lies under 5 eV.", "Between 0.5 and 5 eV, a small sphere of it in water absorbs with its most prominent peak at 3.30 eV, where its cross-section for each volume is 37 μm² per μm³ and ε is −0.57 + 8.5i for the polarisation that absorbs most. By 5 eV that cross-section has risen further, to 52. The sphere's plasmon needs ε₁ near −3.5 and a small ε₂.", "From 5.14 eV to 5.79 eV, ε₁ is negative for one polarisation and positive for another, and that is the widest of several such stretches. But to count as hyperbolic it has to be larger in size than ε₂ in both, and no such range is 0.05 eV wide. Within that stretch it comes nearest at 5.39 eV, where ε is 0.58 + 8.1i across c and −0.59 + 8.2i along c."]}, "run_times": {"this_property": ["r²SCAN single point with independent-particle optics (16 atoms, 324 k-points, 162-point k-mesh for the optics, 256 bands, k·p interpolation between the k-points): 6.6 min on 4 vCPUs (Intel Xeon)."]}}